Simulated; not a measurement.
{"formula": "Li3Ho2YTe6", "space_group": "C2/m", "property": "band gap", "method": {"name": "HSE06, without phonons or spin–orbit coupling, but for the values that name the coupling", "program": "our DFT code", "known_error": "In our tests on six semiconductors with 4f electrons in the core, HSE06's gap was narrower than the measured one, mostly an edge of absorption, by 0.35 eV on average and by up to 0.6."}, "notes": ["HSE06's band edges were sought on its k-mesh, at points where the ground state's bands lie at or near their edges, and where its own levels pointed to a narrower gap. So a place that symmetry doesn't fix is usually taken from those bands, and is only rough.", "Real 4f levels can lie within the gap, and absorb light below it.", "Coordinates of k are in the reciprocal axes of the conventional cell.", "The remaining notes are on the crystal's structure and ground state.", "Ho is calculated as trivalent, with its 4f electrons held in the core, so their moment and levels are left out. Its PAW file is pslibrary's, regenerated with an added f projector that was set by agreement with VASP.", "The ground state's values with spin–orbit coupling are our DFT code's without it, plus the changes that VASP finds in r²SCAN, since our DFT code can't add it with our PAW files that hold 4f electrons in the core."], "caution": "The crystal's structure or ground state is in some doubt; see the notes after the results.", "values": {"band_gap_eV": 1.57, "gap_type": "indirect", "valence_top_at": "Γ", "conduction_bottom_at": "zone-boundary point k = (0.5, 0.5, −0.5)", "least_direct_gap_eV": 2.24, "least_direct_gap_at": "near k = (0, 0.74, 0)", "band_gap_with_spin_orbit_eV": 1.28, "least_direct_gap_with_spin_orbit_eV": 2.12}, "structure": {"cell": {"a": 7.458, "b": 12.919, "c": 7.436, "beta": 109.48}, "sites": [["Li", "2a", 0, 0, 0], ["Li", "4g", 0, 0.3338, 0], ["Ho", "4h", 0, 0.1667, 0.5], ["Y", "2d", 0, 0.5, 0.5], ["Te", "4i", 0.2496, 0, 0.7543], ["Te", "8j", 0.2479, 0.1675, 0.2458]], "relaxed_in": "r²SCAN+rVV10", "starting_structure": "a calculated one from the Alexandria database"}, "ground_state": {"method": "r²SCAN+rVV10", "program": "our DFT code", "energy_above_hull_meV_per_atom": 0, "band_gap_eV": 1.25, "band_gap_with_spin_orbit_eV": 0.96, "magnetic_order_without_4f_moments": "none"}, "notes_on_the_results": {"notes": ["The gap with spin–orbit coupling is HSE06's, less the 0.29 eV that the coupling takes from the gap in VASP's r²SCAN on this structure. That is only an estimate, and may be too wide, since VASP's band edges weren't searched for. The least direct gap with it is estimated in the same way. The coupling can't be added in our DFT code, since our PAW files with 4f electrons in the core are only scalar-relativistic.", "The remaining notes are on the crystal's structure and ground state.", "The ground state's band edges weren't searched for again with spin–orbit coupling, so its gap with that may be too wide."]}, "run_times": {"this_property": ["Our DFT code, HSE06 single point with band energies (12 atoms, 60 k-points, bands at 3 k-points): 4.9 min on 32 vCPUs (Intel Xeon)."]}}